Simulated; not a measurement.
{"formula": "CuGaS2", "space_group": "I-42d", "property": "how the gap and the moments change with volume and pressure", "method": {"name": "a calculation under pressure, starting from the crystal as relaxed in r²SCAN", "program": "VASP 6.6.1", "run_in": "r²SCAN", "as_run": ["VASP calculated the response to pressure, in r²SCAN."], "in_general": "The crystal is held at 2% less and more volume, or 1% if its gap is narrow, with its shape and atoms relaxed, in the ground state's own method and magnetic order. The gap is that method's own, and not a hybrid's. No slope counts where the two sides differ widely, as when another band edge or spin state takes over. Our DFT code or VASP gives each cell's forces, stress, moments and levels. Our DFT code relaxes the atoms, and our own scripts do so for VASP, whose stress they correct for its cutoff. They also choose the cells and take differences."}, "structure": {"cell": {"a": 5.316, "c": 10.512}, "sites": [["Cu", "4a", 0, 0, 0], ["Ga", "4b", 0, 0, 0.5], ["S", "8d", 0.2497, 0.25, 0.125]], "relaxed_in": "r²SCAN", "starting_structure": "a measured one from the Crystallography Open Database"}, "values": {"gap's_slope_with_the_logarithm_of_the_volume_in_eV": -5.43, "gap's_slope_with_pressure_in_meV_per_GPa": 62.8, "least_direct_gap's_slope_with_the_logarithm_of_the_volume_in_eV": -5.43, "growth_of_the_moments_for_1%_more_volume_in_%": null, "bulk_modulus_under_hydrostatic_pressure_in_GPa": 86}, "notes_on_the_results": {"notes": ["VASP calculated the response to pressure, in r²SCAN.", "Under pressure: with 2% less and more volume (steps of 0.02 in ln V), and the shape and atoms relaxed, the pressure changes by +1.82 and −1.64 GPa, which is a bulk modulus of 86.4 GPa. Each 1% of volume changes a by 0.35% and c by 0.31%.", "The r²SCAN gap changes by +110 meV when squeezed and by −107 meV when stretched, so dE/d ln V is −5.43 eV and dE/dP is 62.8 meV per GPa.", "The gap stays direct, so the least direct gap has the same slope."]}, "run_times": {"this_calculation": ["The learned potential PET-OMat, finite-difference Hessian to precondition DFT's relaxation, 5 runs (8 atoms): 8 s each on 4 vCPUs (AMD EPYC), summing to 40 s.", "VASP, r²SCAN relaxation in a fixed cell, 5 runs (8 atoms, 245 k-points): from 75 s (1 step) to 2.5 min (2 steps) on 16 vCPUs, summing to 10 min.", "VASP, r²SCAN single point with band energies, 3 runs (8 atoms, 75 k-points, bands at 40 k-points): 3.0 to 3.5 min each on 4 vCPUs (Intel Xeon), summing to 9.5 min.", "Together these used 3.3 vCPU-hours."]}}